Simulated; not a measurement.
{"formula": "MnIr3Zn2", "space_group": "Cmmm", "property": "relaxed structure and formation energy", "method": {"name": "r²SCAN", "program": "our DFT code", "known_error": "On magnetic metals in our tests, it missed measured formation enthalpies by 0.08 eV per atom and volumes by 2% on average. Its competing phases and elements may have used any of our builds. Put on one zero, their energies agreed within 0.13 meV per atom in nine of ten, but about one magnetic run in fifty ended in another state."}, "notes": ["A learned potential took the relaxation's first steps, and DFT finished it. No distortion of lower symmetry was looked for, except any that an order of spins or orbitals brings, so the crystal may be unstable against one.", "The values with spin–orbit coupling rest on a further run, with no atom moved and the spins started along c. All the others leave it out. In our tests on six compounds, our DFT code and VASP differed by 0.01 eV per atom on average in the coupling's effect on the formation energy.", "The hull is built from a list of measured and predicted phases of these elements, in the same method. Most of those were relaxed by a learned potential and then loosely by DFT, which in a few left the potential's cell as it was.", "In our tests the cohesive energies of 22 transition metals missed by 0.4 eV per atom on average, and a compound carries its elements' errors in proportion.", "The states at the Fermi level are averaged over about 0.1 eV.", "A label such as Ir1 counts that element's sites, in the structure's order.", "The formation energy is relative to antiferromagnetic δ-Mn (lower in r²SCAN than its usual form), fcc Ir and hcp Zn.", "Our list of phases has no other structure of this formula, so none was compared.", "r²SCAN can give a metal moments that are too large, or that the real one lacks, and can choose the wrong order."], "values": {"formation_energy_eV_per_atom": -0.292, "energy_above_hull_meV_per_atom": 25, "cohesive_energy_eV_per_atom": 4.88, "band_gap_eV": 0.0, "states_at_fermi_level_per_eV_per_atom": 0.53, "unenhanced_sommerfeld_coefficient_mJ_per_K2_per_mol_of_atoms": 1.25, "density_g_per_cm3": 15.6, "volume_Å3_per_atom": 13.53, "magnetic_order": "antiferromagnetic", "kind_of_order_is_decided_in_this_method": true, "net_moment_μB_per_formula_unit": 0.0, "formation_energy_with_spin_orbit_eV_per_atom": -0.276, "band_gap_with_spin_orbit_eV": 0.0, "states_at_fermi_level_with_spin_orbit_per_eV_per_atom": 0.47, "dimensions_of_bonding": 3, "is_polar": false, "nearest_neighbours_Å": {"Mn–Ir": 2.57, "Ir–Zn": 2.59}, "neighbours": {"Mn": "8 Ir (2 at 2.57 and 6 at 2.59 Å), 4 Zn at 2.99 Å and 2 Mn at 3.04 Å", "Ir1": "2 Mn at 2.57 Å, 6 Zn at 2.60 Å and 6 Ir (1 at 2.98, 1 at 3.01 and 4 at 3.02 Å)", "Ir2": "5 Zn (1 at 2.59, 3 at 2.61 and 1 at 2.63 Å), 3 Mn at 2.59 Å and 6 Ir (1 at 2.96, 2 at 2.97 and 3 at 3.02 Å)", "Zn1": "8 Ir (4 at 2.60 and 4 at 2.61 Å), 4 Mn at 2.99 Å and 2 Zn at 2.99 Å", "Zn2": "8 Ir (4 at 2.60 and 4 at 2.63 Å) and 6 Zn (2 at 2.99 and 4 at 3.01 Å)", "Zn3": "8 Ir (2 at 2.59, 2 at 2.60 and 4 at 2.61 Å), 2 Mn at 2.99 Å and 4 Zn at 3.01 Å"}, "lowest_mixture_of_other_formulas": [{"formula": "IrZn", "space_group": "C2/m", "share_of_atoms": 0.667, "formation_energy_eV_per_atom": -0.24, "structure_is_from": "OQMD"}, {"formula": "MnIr", "space_group": "P4/mmm", "share_of_atoms": 0.333, "formation_energy_eV_per_atom": -0.471, "structure_is_by_analogy": true}], "energy_above_that_mixture_meV_per_atom": 25}, "structure": {"cell": {"a": 4.255, "b": 12.753, "c": 5.983}, "sites": [["Mn", "4i", 0, 0.1647, 0], ["Ir", "4k", 0, 0, 0.2488], ["Ir", "8n", 0, 0.3315, 0.2478], ["Zn", "2b", 0.5, 0, 0], ["Zn", "2c", 0.5, 0, 0.5], ["Zn", "4j", 0, 0.1664, 0.5]], "relaxed_in": "r²SCAN", "before_relaxation": {"source": "a calculated one from the Alexandria database", "space_group": "Cmmm", "cell": {"a": 4.28, "b": 12.847, "c": 6.045}, "sites": [["Mn", "4i", 0, 0.1637, 0], ["Ir", "4k", 0, 0, 0.2495], ["Ir", "8n", 0, 0.3305, 0.2434], ["Zn", "2b", 0.5, 0, 0], ["Zn", "2c", 0.5, 0, 0.5], ["Zn", "4j", 0, 0.1668, 0.5]]}}, "run_times": {"relaxation_and_ground_state": ["The learned potential PET-OMat, first guess at the structure, which DFT may not use (12 atoms): 10 s on 4 vCPUs (Intel Xeon).", "Our DFT code, r²SCAN single point, 3 runs (12 atoms, spin-polarised): from 17 s (72 k-points) to 31 s (192 k-points, light settings) on 4 vCPUs (AMD EPYC), summing to 70 s.", "Our DFT code, r²SCAN single point, 12 runs (spin-polarised): from 14 s (24 atoms, 96 k-points, light settings) to 37 s (24 atoms, 288 k-points) on 16 vCPUs (AMD EPYC), summing to 3.9 min.", "Our DFT code, r²SCAN relaxation, 2 runs (spin-polarised, 5 steps): 13 s (12 atoms, 216 k-points) and 36 s (24 atoms, 135 k-points) on 16 vCPUs (AMD EPYC).", "Our DFT code, r²SCAN single point with band energies (24 atoms, 288 k-points, bands at 114 k-points, spin-polarised): 74 s on 16 vCPUs (AMD EPYC).", "Our DFT code, r²SCAN single point with density of states (24 atoms, 81 k-points, 648-point k-mesh for the density of states, spin-polarised): 28 s on 16 vCPUs (AMD EPYC).", "Our DFT code, r²SCAN+SOC single point with density of states (24 atoms, 81 k-points, 648-point k-mesh for the density of states): 1.9 min on 16 vCPUs (AMD EPYC).", "Together these used 2.3 vCPU-hours."]}}